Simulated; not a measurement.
{"formula": "BaZnSn2F8", "space_group": "P-1", "property": "band gap under pressure", "method": {"name": "r²SCAN+rVV10, from cells of slightly less and more volume with the shape and atoms relaxed, at 0 K", "program": "dft", "known_error": "In our tests of r²SCAN on nine mostly stiff crystals without moments, the gap's dE/d ln V was on average 1.0 eV from the measured one and its dE/dP 7 meV per GPa, though a soft crystal's error per GPa can be many times that."}, "notes": ["Its molecules, chains or layers are only weakly bound to one another, so the modulus, and any slope per GPa, is rough.", "The slopes leave out spin–orbit coupling, which can change them.", "The remaining notes are on the crystal's structure and ground state.", "The gap of a halide in r²SCAN+rVV10 is typically 25 to 35% too narrow, by our tests."], "caution": "The crystal's structure or ground state is in some doubt; see the notes after the results.", "structure": {"cell": {"a": 4.446, "b": 6.038, "c": 7.099, "alpha": 93.69, "beta": 75.26, "gamma": 91.35}, "sites": [["Ba", "1a", 0, 0, 0], ["Zn", "1b", 0, 0, 0.5], ["Sn", "2i", 0.3939, 0.5768, 0.2871], ["F", "2i", 0.0586, 0.766, 0.6608], ["F", "2i", 0.0573, 0.2865, 0.7211], ["F", "2i", 0.4212, 0.9409, 0.3227], ["F", "2i", 0.4898, 0.2873, 1.0001]], "relaxed_in": "r²SCAN+rVV10", "starting_structure": "a calculated one from the Alexandria database"}, "values": {"gap_slope_with_pressure_meV_per_GPa": -109, "gap_slope_with_log_volume_eV": 3.64, "least_direct_gap_slope_with_log_volume_eV": 3.04, "hydrostatic_bulk_modulus_GPa": 33.3}, "ground_state": {"method": "r²SCAN+rVV10", "program": "dft", "energy_above_hull_meV_per_atom": 74, "band_gap_eV": 3.85, "band_gap_with_spin_orbit_eV": 3.83, "magnetic_order": "none"}, "notes_on_the_results": {"notes": ["With 2% less and more volume (steps of 0.02 in ln V), and the shape and atoms relaxed, the pressure changes by +0.72 and −0.61 GPa, which is a bulk modulus of 33.3 GPa. Each 1% of volume changes a by 0.12%, b by 0.58% and c by 0.19%, and the angles too.", "The r²SCAN+rVV10 gap changes by −74 meV when squeezed and by +71 meV when stretched, so dE/d ln V is 3.64 eV and dE/dP is −109.3 meV per GPa.", "The least direct gap changes by −62 meV when squeezed and by +59 meV when stretched, so its dE/d ln V is 3.04 eV and its dE/dP is −91.3 meV per GPa.", "The remaining notes are on the crystal's structure and ground state.", "The crystal's relaxation moved far from the starting structure."]}, "run_times": {"this_property": ["r²SCAN+rVV10 relaxation in a fixed cell, 11 runs (12 atoms, 224 k-points): from 14 s (1 step) to 32 s (6 steps) on 16 vCPUs (AMD EPYC), summing to 4.2 min.", "r²SCAN+rVV10 single point with band energies, 3 runs (12 atoms): from 7 s (60 k-points, bands at 81 k-points) to 9 s (54 k-points, bands at 85 k-points) on 16 vCPUs, summing to 24 s.", "Together these used 74 vCPU-minutes."]}}